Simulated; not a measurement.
{"formula": "La2OCl3", "space_group": "C2/m", "property": "spin–orbit splittings at the band edges", "method": {"name": "r²SCAN with spin–orbit coupling", "program": "dft", "known_error": "In our tests on 11 semiconductors with no atom heavier than tellurium, r²SCAN's split-off energies were typically 5% under the measured ones (in Carrier and Wei, arXiv:cond-mat/0403409), while its gaps are usually too narrow, and its spin splittings have had only one test against measurement (Sakano et al., arXiv:1205.3005)."}, "notes": ["The bands, and so the gap, were made self-consistent with spin–orbit coupling, with no atom moved.", "The crystal has an inversion, which with time reversal keeps every level twofold, so no band's spins are split.", "Coordinates of k are in the reciprocal axes of the conventional cell.", "The remaining notes are on the crystal's structure and ground state.", "The gap of a halide in r²SCAN+rVV10 is typically 25 to 35% too narrow, by our tests."], "values": {"r²SCAN_gap_without_the_coupling_eV": 1.28, "r²SCAN_gap_with_the_coupling_eV": 1.29, "valence_top_at": "zone-boundary point k = (1, 0, −0.5)", "conduction_bottom_at": "near k = (0.61, 0.19, −0.14)", "valence_spin_splitting_meV": 0, "valence_spin_splitting_coefficient_α_eV_Å": 0, "conduction_spin_splitting_meV": 0, "conduction_spin_splitting_coefficient_α_eV_Å": 0}, "structure": {"cell": {"a": 15.675, "b": 4.142, "c": 10.429, "beta": 116.38}, "sites": [["La", "4i", 0.0904, 0, 0.4471], ["La", "4i", 0.3674, 0, 0.2065], ["O", "4i", 0.0816, 0, 0.6723], ["Cl", "4i", 0.1613, 0, 0.0159], ["Cl", "4i", 0.2676, 0, 0.3841], ["Cl", "4i", 0.4445, 0, 0.7715]], "relaxed_in": "r²SCAN+rVV10", "starting_structure": "a calculated one from the Open Quantum Materials Database"}, "ground_state": {"method": "r²SCAN+rVV10", "program": "dft", "energy_above_hull_meV_per_atom": 26, "magnetic_order": "none"}, "notes_on_the_results": {"notes": ["Without the coupling, neither edge is a threefold level that lies clear of the other bands, so no split-off energy is given."]}, "run_times": {"this_property": ["r²SCAN single point, 2 runs (12 atoms): 12 s (36 k-points) and 29 s (144 k-points) on 4 vCPUs (Intel Xeon).", "r²SCAN single point with band energies, 2 runs (12 atoms, 36 k-points): 11 s (bands at 59 k-points) and 16 s (bands at 87 k-points) on 16 vCPUs.", "r²SCAN single point with band energies (12 atoms, 36 k-points, bands at 26 k-points): 28 s on 4 vCPUs (Intel Xeon).", "r²SCAN+SOC single point with band energies (12 atoms, 36 k-points, with a search for the band edges over many further k-points): 18 s on 16 vCPUs (Intel Xeon).", "Together these used 17 vCPU-minutes."]}}